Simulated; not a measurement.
{"material": "amorphous Si₆₂Al₃₈ oxynitride with 43% N", "nominal_atomic_percent": {"Al": 15.26, "N": 25.73, "O": 34.11, "Si": 24.9}, "how_its_cells_were_made": "The learned potential PET-MAD-S 1.6 cooled 6 melts of about 97 atoms (starting temperature 4000 to 4300 K) at 87 to 94 K/ps, with its pressure corrected to DFT's, to 45% of their starting temperature, and then to 300 K in a few ps. VASP, in r²SCAN+rVV10 without spin, then relaxed each glass's atoms and volume at 0 K. Springs kept the hot anions from pairing. So fast a quench leaves more disorder than a real glass has, and the composition may really crystallise or unmix.", "cell": "Number 2 of 6. One cell's values scatter about the glass's.", "atoms_in_the_cell": {"Al": 15, "N": 25, "O": 33, "Si": 24}, "structure": {"method": "A learned potential's quench, last relaxed in r²SCAN+rVV10 by our DFT code.", "cubic_cell_side_angstrom": 10.337, "positions_angstrom": {"Al": [[5.95, 7.82, 0.3], [7.46, 2.03, 3.89], [4.06, 4.96, 6.03], [9.58, 6.91, 5.53], [10.11, 4.44, 1.47], [1.79, 3.34, 6.94], [2.38, 4.47, 9.77], [9.26, 9.02, 7.11], [1.83, 0.59, 1.88], [8.76, 8.8, 1.59], [7.38, 4.18, 2.11], [2.59, 3.81, 3.18], [8.49, 1.5, 0.86], [5.2, 2.75, 7.88], [0.45, 9.53, 4.3]], "N": [[0.75, 0.67, 3.35], [9.27, 2.36, 9.65], [5.74, 1.57, 6.71], [9.3, 8.87, 5.23], [5.72, 4.97, 2.27], [4.15, 5.03, 10.18], [6.89, 1.04, 10.27], [1.17, 0.79, 0.14], [0.83, 3.73, 3.59], [6.53, 6.35, 9.24], [4.57, 7.43, 1.41], [1.84, 2.83, 8.73], [5.28, 5.86, 5.05], [6.42, 8.87, 9.2], [6.39, 3.44, 9.39], [9.0, 5.11, 5.52], [0.52, 6.2, 1.27], [0.31, 6.43, 4.08], [2.44, 10.22, 8.22], [3.52, 10.07, 2.16], [3.26, 2.21, 6.69], [7.35, 0.51, 4.98], [4.32, 1.88, 9.24], [8.35, 4.72, 0.43], [1.56, 5.93, 8.99]], "O": [[4.62, 1.33, 4.17], [0.31, 7.1, 6.91], [7.64, 7.43, 1.03], [10.27, 9.65, 8.31], [2.27, 7.84, 2.84], [2.83, 7.7, 7.18], [6.98, 7.99, 4.57], [6.59, 3.53, 4.21], [0.17, 3.22, 6.57], [1.12, 3.72, 0.5], [9.9, 2.38, 1.76], [8.64, 4.55, 8.1], [4.9, 4.54, 7.61], [7.94, 0.08, 7.71], [1.28, 8.41, 10.14], [1.55, 9.39, 5.62], [9.41, 7.02, 9.56], [10.24, 8.53, 2.52], [2.78, 2.18, 2.42], [8.76, 9.92, 0.2], [3.91, 3.95, 4.44], [7.89, 9.67, 2.79], [5.09, 2.02, 1.56], [3.04, 5.18, 2.23], [2.37, 5.12, 6.61], [9.11, 2.37, 4.3], [4.01, 9.95, 6.11], [7.5, 2.39, 2.12], [8.91, 4.77, 2.83], [4.49, 8.26, 4.09], [8.05, 2.58, 6.73], [5.54, 7.74, 6.76], [8.09, 7.71, 7.31]], "Si": [[1.16, 9.83, 9.32], [4.37, 5.68, 1.45], [7.49, 10.15, 9.37], [5.54, 7.51, 5.1], [5.44, 4.61, 3.91], [2.96, 1.52, 8.35], [7.85, 9.36, 4.39], [4.38, 1.16, 5.8], [0.03, 2.18, 3.36], [4.14, 1.24, 2.62], [0.66, 6.89, 10.07], [9.96, 4.88, 4.13], [3.77, 8.43, 2.61], [5.48, 4.94, 9.17], [5.57, 2.01, 10.34], [6.63, 7.71, 7.96], [8.11, 6.31, 10.19], [9.05, 3.87, 6.64], [1.72, 6.52, 7.42], [0.82, 7.13, 2.65], [7.32, 1.15, 6.53], [0.63, 2.35, 9.95], [2.67, 9.3, 6.75], [8.21, 3.64, 9.38]]}}, "density": {"method": "The volume that VASP's r²SCAN+rVV10 gave after the learned potential's quench.", "known_error": "It was 4% from the measured density (root mean square) in 45 oxide glasses and dense films.", "g_per_cm3": 2.94}, "thermal_conductivity": {"method": "Calculated by the harmonic theory of Allen and Feldman, in r²SCAN+rVV10 without spin, by our plane-wave PAW DFT code. That relaxed the cell's atoms again at its volume, to 0.003 eV/Å, and found its force constants by perturbation theory, at 500 eV and Γ. They were interpolated to 4×4×4 wavevectors, with the long-ranged forces of the Born charges. A mode's diffusivity sums its couplings to the others by the heat flux, and we gave that sum's delta function a Gaussian's standard deviation of 1.7 meV, which is four spacings of the lower half of the modes. The modes have Bose–Einstein statistics, and the structure is frozen at every temperature. Anharmonicity, the long free paths of sound waves, any electrons' heat and a film's interfaces are left out.", "known_error": "It usually reads low, and it failed its check on films. For about 55 bulk oxide glasses at room temperature, it gave a median 0.8 of the measured value, and 0.65 to 1.1 for eight in ten. About a quarter of those were measured as diffusivities, which we multiplied by our own heat capacities. For 19 oxide and nitride films the median was 0.8 too, but that range was 0.5 to 1.6, and it predicted the changes between one laboratory's films no better than assuming none. In–Zn and In–Ga–Zn oxides read 0.45 to 0.75, and no oxide of Hf or Zr could be checked. Other temperatures are nearly unchecked, and the cold values can be much lower still, as Si₃N₄'s was at 100 K.", "at_300_k_w_per_m_k": 1.35, "along_x_y_and_z_at_300_k_w_per_m_k": [1.39, 1.31, 1.34], "by_temperature_w_per_m_k": {"100 K": 0.546, "150 K": 0.844, "200 K": 1.07, "250 K": 1.23, "300 K": 1.35, "400 K": 1.51, "500 K": 1.61, "600 K": 1.67}}, "dielectric_response": {"method": "Perturbation theory in r²SCAN+rVV10 by our DFT code, on a shifted 2×2×2 mesh, with the ions' part from the harmonic modes at Γ. One soft mode can dominate that part in a cell.", "known_error": "These weren't themselves checked against measurements. In 356 oxide cells both constants were a median 2% above those of a method in VASP, whose static constant erred by about 25% against measured oxides. That one was 1.6 to 1.8 times too high for five of nine films with much La or Zr, and only 0.4 to 0.6 of the four highest measured constants, those of Nb₂O₅, SrTa₂O₆, LaLuO₃ and a bismuth borate.", "electronic_dielectric_constant": 3.22, "static_dielectric_constant": 8.92, "mean_born_charges_e": {"Al": 2.79, "N": -2.24, "O": -1.94, "Si": 3.26}}, "run_times": ["r²SCAN+rVV10 relaxation, perturbation theory with a field and Allen–Feldman sums in our DFT code (97 atoms): 380 s on 16 vCPUs (AMD EPYC)."]}